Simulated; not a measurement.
{"formula": "Rb2MgZr2Se6", "space_group": "C2/m", "property": "Bader charges", "method": {"name": "r²SCAN+rVV10, with Bader's analysis of the density", "program": "our DFT code", "known_error": "In our tests on over 100 crystals, our DFT code's and VASP's mean charges of an element differed by 0.01 e in the median, and by about 0.3 e at most, in perchlorates, where our DFT code's match a calculation with all the electrons."}, "notes": ["A Bader charge is not an oxidation state: in a salt it's usually smaller, and in an alloy it also counts how the atoms share the space.", "Our own script averages the atoms' charges, and gives any maximum of the density on a bond between two like atoms of a non-metal or metalloid to those atoms.", "The remaining notes are on the crystal's structure and ground state.", "The gap in r²SCAN+rVV10 is typically 20 to 30% too narrow, by our tests."], "structure": {"cell": {"a": 6.765, "b": 11.709, "c": 8.36, "beta": 105.35}, "sites": [["Rb", "4g", 0, 0.1649, 0], ["Mg", "2c", 0, 0, 0.5], ["Zr", "4h", 0, 0.3331, 0.5], ["Se", "4i", 0.2807, 0, 0.311], ["Se", "8j", 0.2316, 0.1686, 0.6879]], "relaxed_in": "r²SCAN+rVV10", "starting_structure": "a calculated one from the Alexandria database"}, "values": {"mean_charges_e": {"Rb": 0.81, "Mg": 1.69, "Zr": 2.09, "Se": -1.25}, "mean_basin_volumes_Å3": {"Rb": 28.4, "Mg": 6.1, "Zr": 13.4, "Se": 36.4}}, "ground_state": {"method": "r²SCAN+rVV10", "program": "our DFT code", "energy_above_hull_meV_per_atom": 0, "magnetic_order": "none"}, "notes_on_the_results": {"notes": ["The basins leave out 3% of the cell, where the density is under 0.001 electrons per bohr³."]}, "run_times": {"this_property": ["Our DFT code, r²SCAN+rVV10 single point with Bader charges (11 atoms, 135 k-points): 12 s on 16 vCPUs (Intel Xeon)."]}}